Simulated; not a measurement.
{"formula": "Ba2IrO5", "space_group": "Pnma", "property": "electric field gradients and quadrupole couplings", "method": {"name": "r²SCAN", "program": "dft", "known_error": "These runs use the DFT code's usual PAW data, as the ground state did."}, "notes": ["The gradients are for atoms at rest. Vzz is the tensor's principal value of largest size. A coupling is the size of eQVzz/h, for the isotope's tabulated quadrupole moment Q (Stone, IAEA, INDC(NDS)-0833, 2021). A site's number counts its element's sites in the structure's order.", "Spin–orbit coupling is left out, which can move the gradients at and beside Ir. In our tests it moved some heavy elements' by next to nothing, and Bi's in Bi₂Se₃ by over half.", "The gradients are those of the magnetic state, whose order, uneven filling of the orbitals or slight distortion can give a site a gradient or an asymmetry that the structure's symmetry forbids. Where it makes a site's atoms differ, the largest is given. An NQR line leaves out the hyperfine field of that order, which would split it.", "The gradient at Ir depends on how its open d shell is filled, which spin–orbit coupling, left out here, can change. In our tests on four salts of Fe with nearly degenerate d orbitals, the splittings were mostly 1.6 to 3 times too large.", "The remaining notes are on the crystal's structure and ground state.", "With spin–orbit coupling a gap in r²SCAN is usually too narrow, so it needn't be nearer the real one than the gap without.", "The magnetic orders were compared without spin–orbit coupling, which is strong on Ir, and can change which is lowest.", "r²SCAN can choose the wrong magnetic order, or give one to a crystal that really has none."], "caution": "Some of these results are doubtful; see the notes after them.", "values": {"sites": {"Ba1": {"Vzz_1e21_V_per_m2": -6.97, "asymmetry": 0.93, "isotope": "137Ba", "quadrupole_coupling_size_MHz": 39.8, "highest_NQR_line_MHz": 22.6}, "Ba2": {"Vzz_1e21_V_per_m2": 6.64, "asymmetry": 0.81, "isotope": "137Ba", "quadrupole_coupling_size_MHz": 37.9, "highest_NQR_line_MHz": 20.9}, "Ir": {"Vzz_1e21_V_per_m2": -21.3, "asymmetry": 0.02, "Vzz_axis": "towards a neighbouring O", "isotope": "191Ir", "quadrupole_coupling_size_MHz": 420, "highest_NQR_line_MHz": 210}, "O1": {"Vzz_1e21_V_per_m2": 11.8, "asymmetry": 0.2, "isotope": "17O", "quadrupole_coupling_size_MHz": 7.29, "highest_NQR_line_MHz": 2.17}, "O2": {"Vzz_1e21_V_per_m2": 6.51, "asymmetry": 0.02, "isotope": "17O", "quadrupole_coupling_size_MHz": 4.03, "highest_NQR_line_MHz": 1.21}, "O3": {"Vzz_1e21_V_per_m2": 6.84, "asymmetry": 0.01, "isotope": "17O", "quadrupole_coupling_size_MHz": 4.23, "highest_NQR_line_MHz": 1.27}, "O4": {"Vzz_1e21_V_per_m2": 9.33, "asymmetry": 0.08, "isotope": "17O", "quadrupole_coupling_size_MHz": 5.77, "highest_NQR_line_MHz": 1.73}}}, "structure": {"cell": {"a": 7.348, "b": 5.684, "c": 11.553}, "sites": [["Ba", "4c", 0.0165, 0.25, 0.2128], ["Ba", "4c", 0.3358, 0.25, 0.9202], ["Ir", "4c", 0.3307, 0.25, 0.5637], ["O", "4a", 0, 0, 0], ["O", "4c", 0.2077, 0.25, 0.4127], ["O", "4c", 0.4752, 0.25, 0.6985], ["O", "8d", 0.1803, 0.0092, 0.6182]], "relaxed_in": "r²SCAN", "starting_structure": "a calculated one from the Alexandria database"}, "ground_state": {"method": "r²SCAN", "program": "dft", "energy_above_hull_meV_per_atom": 0, "magnetic_order": "antiferromagnetic"}, "notes_on_the_results": {"notes": ["Among the atoms of Ir, Vzz lies along 2 different directions.", "By Löwdin's projections in the DFT code, Ir's d orbitals hold 6.58 electrons, and dxy + dx²−y² − (dxz + dyz)/2 − dz² is −0.03, with z along the axis of Vzz. These counts move charge from anions to cations, so they compare only between sites with like neighbours, and to about 0.03 electron. A positive imbalance makes Vzz more positive, but uneven p orbitals, which aren't counted, often outweigh it.", "The gradient at Ir is less sure than the known error says.", "Where the asymmetry is near 1, Vzz's sign and axis say little.", "The remaining notes are on the crystal's structure and ground state.", "The ground state's band edges weren't searched for again with spin–orbit coupling, so its gap with that may be too wide.", "Without a U, the gap in r²SCAN of a compound with moments on an open d shell can be several times too narrow."]}, "run_times": {"this_property": ["r²SCAN single point with electric field gradients (32 atoms, 80 k-points, spin-polarised): 6.0 min on 4 vCPUs (Intel Xeon).", "r²SCAN single point (32 atoms, 80 k-points, spin-polarised): 61 s on 16 vCPUs (AMD EPYC).", "Together these used 40 vCPU-minutes."]}}